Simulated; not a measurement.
{"material": "amorphous Ca₀.₆Si₀.₄O₁.₄ on Si", "family": "amorphous insulators on silicon, germanium and other cubic channels", "design": {"channel": "Si", "host": "Ca", "guest": "Si", "share": 0.4, "nitrogen": 0}, "what": "one cell of amorphous Ca₀.₆Si₀.₄O₁.₄", "formula": "Ca28O66Si19", "method": "Quenched from the melt with the learned potential PET-MAD, which also gave the vibrations, and relaxed with its cell in r²SCAN (our DFT code). The gap with vibrations is from one snapshot, so its difference from the gap at rest is noisy. A gap is at Γ. It passes over one filled level for every 20 anions, and up to as many empty ones that are spread over fewer than ten atoms. The optical permittivity is from r²SCAN in VASP.", "check_against_measurements": {"summary": "This method failed its check, against internal photoemission from one group on 12 channels and photoemission from seven groups on silicon. Between channels, a change in the insulator's conduction edge over the channel's valence edge was 0.68 eV off (root mean square), where 0.5 was allowed and predicting no change gives 0.70. A change of insulator was 0.69 eV off for electrons, against 0.64, and 0.87 for holes, against 0.92. Without silica, both were about twice as far off as predicting no change. Against internal photoemission, the conduction edges of insulators other than silica lay 0.5 eV too low on silicon, on average, and 0.5 eV too high on germanium. Barriers for holes were 0.7 eV too high on average, and Al₂O₃'s and HfO₂'s on silicon 0.9 to 2.3 eV too high. Nine of the alloy channels weren't compared, SiGe among them. The channel's gap, which the barrier for electrons subtracts, is unchecked, as are the density, the permittivity and the bonds.", "properties": {}}, "caveats": ["By our own rule, a cell is partly crystallised if its cations' strongest Bragg peak is over half a perfect crystal's. Glassy ones have 0.15 to 0.4 of it, and some lie between.", "The hybrid's gaps of these glasses can miss those of real films by about 2 eV either way. Silica's is 9.9 eV against a measured 8.9 (Afanas'ev and Stesmans, 2000)."], "quench_ps": 14.7, "partly_crystallised": false, "density_g_cm3": 2.603, "optical_permittivity_zz": 2.557, "gap_ev": {"r2scan": 4.166, "hse06": 5.161, "dielectric_dependent_pbe0": 7.183, "dielectric_dependent_pbe0_with_vibrations": 6.812}, "cations": {"Ca": {"anions_around": 5.893, "median_bond_angstrom": 2.378}, "Si": {"anions_around": 4.0, "median_bond_angstrom": 1.629}}, "largest_force_left_ev_angstrom": 0.021, "structure_from_learned_potential": {"lattice_angstrom": [[12.055, 0.0, 0.0], [0.0, 12.055, 0.0], [0.0, 0.0, 12.055]], "sites_fractional": [["O", 0.1504, 0.9259, 0.9844], ["O", 0.5296, 0.3201, 0.4813], ["O", 0.5121, 0.4794, 0.9691], ["Ca", 0.0805, 0.2464, 0.4682], ["O", 0.8338, 0.1851, 0.2417], ["Si", 0.8611, 0.7533, 0.0413], ["Ca", 0.1688, 0.741, 0.961], ["O", 0.4451, 0.6489, 0.3682], ["Si", 0.5439, 0.5182, 0.0919], ["Si", 0.8211, 0.1458, 0.3708], ["Si", 0.1176, 0.4981, 0.078], ["O", 0.2127, 0.3881, 0.5857], ["O", 0.946, 0.2935, 0.7976], ["O", 0.4545, 0.6463, 0.5893], ["O", 0.181, 0.32, 0.7905], ["Si", 0.4333, 0.7272, 0.4788], ["Ca", 0.4545, 0.5982, 0.8411], ["Si", 0.6387, 0.1557, 0.8696], ["O", 0.4188, 0.0048, 0.2464], ["Si", 0.4279, 0.7566, 0.0446], ["O", 0.5196, 0.8256, 0.4639], ["Ca", 0.693, 0.2834, 0.1401], ["Ca", 0.8409, 0.0074, 0.9059], ["Ca", 0.6721, 0.9317, 0.4757], ["O", 0.1416, 0.2012, 0.0078], ["O", 0.7175, 0.2044, 0.4353], ["O", 0.3217, 0.3136, 0.9569], ["O", 0.3328, 0.4675, 0.802], ["Ca", 0.4023, 0.4355, 0.5874], ["O", 0.3437, 0.1005, 0.0223], ["O", 0.5513, 0.1827, 0.2265], ["O", 0.7989, 0.0138, 0.3686], ["Ca", 0.0295, 0.4432, 0.6877], ["O", 0.0989, 0.2795, 0.278], ["O", 0.1353, 0.636, 0.5544], ["O", 0.93, 0.1503, 0.4525], ["Si", 0.8357, 0.9551, 0.6763], ["O", 0.7646, 0.2, 0.8335], ["Ca", 0.4927, 0.341, 0.8433], ["O", 0.9921, 0.3962, 0.5144], ["O", 0.7758, 0.8556, 0.0309], ["Ca", 0.7836, 0.5964, 0.7822], ["O", 0.7976, 0.8749, 0.7782], ["O", 0.8963, 0.8373, 0.2846], ["O", 0.5401, 0.49, 0.7015], ["Si", 0.839, 0.3095, 0.8798], ["Ca", 0.8293, 0.1989, 0.636], ["Ca", 0.8354, 0.5013, 0.0446], ["Ca", 0.0734, 0.154, 0.8143], ["O", 0.6216, 0.9805, 0.2296], ["O", 0.2813, 0.3743, 0.3529], ["O", 0.5374, 0.0659, 0.4256], ["Si", 0.1843, 0.7202, 0.4615], ["O", 0.3677, 0.2624, 0.6679], ["Ca", 0.6191, 0.5747, 0.3463], ["Ca", 0.5201, 0.0536, 0.059], ["O", 0.0021, 0.439, 0.095], ["O", 0.6698, 0.4848, 0.1261], ["Si", 0.8244, 0.7235, 0.2877], ["Si", 0.5783, 0.6068, 0.6423], ["O", 0.608, 0.6859, 0.7509], ["O", 0.1302, 0.6295, 0.1005], ["Si", 0.2504, 0.3992, 0.8786], ["O", 0.7298, 0.3506, 0.584], ["Ca", 0.0623, 0.7472, 0.2448], ["Ca", 0.8309, 0.4932, 0.5049], ["O", 0.6664, 0.5992, 0.5441], ["O", 0.2925, 0.2498, 0.1689], ["O", 0.9874, 0.8098, 0.0472], ["O", 0.2077, 0.4455, 0.1659], ["O", 0.3489, 0.7798, 0.1521], ["Si", 0.0476, 0.9357, 0.0701], ["O", 0.853, 0.6763, 0.1571], ["Ca", 0.2787, 0.9635, 0.1407], ["O", 0.7881, 0.4318, 0.8678], ["Si", 0.532, 0.0638, 0.2923], ["O", 0.851, 0.6638, 0.944], ["O", 0.5604, 0.1796, 0.7659], ["Si", 0.2354, 0.2815, 0.6651], ["O", 0.3056, 0.7707, 0.491], ["O", 0.3521, 0.7139, 0.9424], ["O", 0.8469, 0.2857, 0.013], ["Si", 0.2719, 0.2103, 0.036], ["Ca", 0.9886, 0.2334, 0.1243], ["O", 0.6973, 0.4116, 0.3704], ["O", 0.0921, 0.8144, 0.4362], ["Ca", 0.6453, 0.8395, 0.8802], ["O", 0.0985, 0.9314, 0.1948], ["Ca", 0.5121, 0.1578, 0.589], ["O", 0.1896, 0.6449, 0.347], ["O", 0.502, 0.8628, 0.014], ["O", 0.9085, 0.5766, 0.659], ["O", 0.9548, 0.0316, 0.054], ["O", 0.8788, 0.6409, 0.379], ["Ca", 0.4545, 0.3199, 0.2995], ["Ca", 0.8001, 0.9744, 0.1881], ["Ca", 0.5188, 0.8237, 0.2642], ["Ca", 0.9587, 0.7155, 0.5536], ["O", 0.9257, 0.0442, 0.734], ["Ca", 0.1362, 0.4856, 0.4407], ["O", 0.5952, 0.2247, 0.9773], ["O", 0.7326, 0.0308, 0.6278], ["Si", 0.2147, 0.3329, 0.2439], ["O", 0.1658, 0.4783, 0.9487], ["O", 0.1543, 0.1794, 0.6369], ["O", 0.6927, 0.7412, 0.2984], ["Si", 0.6661, 0.3272, 0.4691], ["Ca", 0.9708, 0.9543, 0.4198], ["O", 0.6524, 0.0282, 0.9112], ["O", 0.4704, 0.475, 0.1974], ["Ca", 0.3249, 0.5976, 0.2294], ["O", 0.5163, 0.6577, 0.0896], ["O", 0.8834, 0.8847, 0.5711]]}, "structure_after_r2scan": {"lattice_angstrom": [[12.434, 0.104, -0.1], [0.104, 12.09, 0.198], [-0.1, 0.198, 11.513]], "sites_fractional": [["O", 0.1316, 0.9577, 0.97], ["O", 0.5268, 0.3067, 0.488], ["O", 0.5102, 0.4968, 0.9469], ["Ca", 0.0723, 0.2422, 0.49], ["O", 0.833, 0.1883, 0.2508], ["Si", 0.8685, 0.7585, 0.0413], ["Ca", 0.1831, 0.7708, 0.957], ["O", 0.4549, 0.6583, 0.3422], ["Si", 0.5384, 0.5307, 0.0759], ["Si", 0.8199, 0.1404, 0.3828], ["Si", 0.1137, 0.5079, 0.0617], ["O", 0.2199, 0.3498, 0.5608], ["O", 0.9561, 0.2695, 0.839], ["O", 0.458, 0.6301, 0.5717], ["O", 0.1751, 0.3204, 0.7857], ["Si", 0.4407, 0.7237, 0.4632], ["Ca", 0.4384, 0.6069, 0.8038], ["Si", 0.6428, 0.1659, 0.8776], ["O", 0.4273, 0.9903, 0.2352], ["Si", 0.4169, 0.7694, 0.0232], ["O", 0.5262, 0.8196, 0.4586], ["Ca", 0.6875, 0.288, 0.1588], ["Ca", 0.837, 0.0096, 0.9129], ["Ca", 0.6654, 0.9362, 0.4717], ["O", 0.14, 0.2095, 0.0315], ["O", 0.7079, 0.1849, 0.4411], ["O", 0.3116, 0.3255, 0.9625], ["O", 0.3252, 0.4682, 0.7859], ["Ca", 0.3911, 0.4237, 0.5725], ["O", 0.3355, 0.1123, 0.0264], ["O", 0.5431, 0.1722, 0.2247], ["O", 0.8113, 0.008, 0.3802], ["Ca", 0.0015, 0.4341, 0.7353], ["O", 0.1119, 0.3118, 0.3018], ["O", 0.1561, 0.6322, 0.5611], ["O", 0.9222, 0.1537, 0.4709], ["Si", 0.8439, 0.941, 0.6843], ["O", 0.7661, 0.208, 0.8485], ["Ca", 0.4841, 0.344, 0.8386], ["O", 0.9942, 0.3929, 0.5458], ["O", 0.776, 0.8542, 0.0416], ["Ca", 0.7862, 0.6204, 0.7767], ["O", 0.7983, 0.8629, 0.7907], ["O", 0.8996, 0.833, 0.2941], ["O", 0.533, 0.4705, 0.6889], ["Si", 0.8447, 0.3104, 0.8958], ["Ca", 0.8181, 0.1855, 0.6443], ["Ca", 0.8346, 0.5084, 0.0471], ["Ca", 0.0821, 0.1306, 0.8407], ["O", 0.6275, 0.975, 0.2613], ["O", 0.3015, 0.4106, 0.3462], ["O", 0.517, 0.0621, 0.4364], ["Si", 0.1963, 0.7152, 0.4576], ["O", 0.3637, 0.2518, 0.6905], ["Ca", 0.6197, 0.5625, 0.3233], ["Ca", 0.5074, 0.0643, 0.0555], ["O", 0.0036, 0.4486, 0.0886], ["O", 0.6639, 0.5176, 0.1159], ["Si", 0.8354, 0.717, 0.2938], ["Si", 0.5796, 0.5825, 0.6263], ["O", 0.6095, 0.666, 0.7318], ["O", 0.1249, 0.6388, 0.078], ["Si", 0.2434, 0.4043, 0.8674], ["O", 0.7337, 0.3444, 0.5701], ["Ca", 0.063, 0.7446, 0.2388], ["Ca", 0.8366, 0.4876, 0.5139], ["O", 0.6627, 0.5726, 0.5232], ["O", 0.2945, 0.2583, 0.1861], ["O", 0.9849, 0.8254, 0.0403], ["O", 0.2084, 0.4529, 0.1488], ["O", 0.3176, 0.7895, 0.1118], ["Si", 0.0405, 0.9494, 0.0693], ["O", 0.8737, 0.6758, 0.1607], ["Ca", 0.2718, 0.9723, 0.1463], ["O", 0.8221, 0.4374, 0.8524], ["Si", 0.5253, 0.0551, 0.2983], ["O", 0.8549, 0.6703, 0.9432], ["O", 0.5732, 0.1867, 0.7619], ["Si", 0.235, 0.2633, 0.6704], ["O", 0.3158, 0.7661, 0.4768], ["O", 0.3592, 0.7399, 0.9019], ["O", 0.8326, 0.3064, 0.0361], ["Si", 0.2673, 0.2224, 0.0483], ["Ca", 0.9878, 0.2534, 0.1364], ["O", 0.6657, 0.3799, 0.3399], ["O", 0.104, 0.8105, 0.4348], ["Ca", 0.6463, 0.8478, 0.8916], ["O", 0.0988, 0.9319, 0.1955], ["Ca", 0.4916, 0.1505, 0.599], ["O", 0.1928, 0.6408, 0.3403], ["O", 0.5009, 0.8701, 0.0173], ["O", 0.9102, 0.5801, 0.6615], ["O", 0.9466, 0.0437, 0.0643], ["O", 0.8939, 0.631, 0.3869], ["Ca", 0.4587, 0.3199, 0.2947], ["Ca", 0.7974, 0.9747, 0.1959], ["Ca", 0.5389, 0.8154, 0.2448], ["Ca", 0.9802, 0.7075, 0.556], ["O", 0.9231, 0.0339, 0.7452], ["Ca", 0.1293, 0.4806, 0.4521], ["O", 0.5913, 0.2338, 0.9826], ["O", 0.742, 0.0139, 0.6293], ["Si", 0.2237, 0.355, 0.2511], ["O", 0.1527, 0.4833, 0.926], ["O", 0.1617, 0.1563, 0.6556], ["O", 0.7066, 0.7274, 0.2942], ["Si", 0.6573, 0.3114, 0.4638], ["Ca", 0.9784, 0.9481, 0.4275], ["O", 0.6548, 0.0367, 0.9234], ["O", 0.4732, 0.4719, 0.1819], ["Ca", 0.3276, 0.5935, 0.2204], ["O", 0.4923, 0.6654, 0.084], ["O", 0.905, 0.8715, 0.5866]]}, "run_times": ["r²SCAN and HSE06 on the channel's crystal in our DFT code (8 atoms): 26 s on 16 vCPUs (Intel Xeon).", "melt, quench and vibrations of the glass with PET-MAD, 6 runs (113 atoms): 1,828 to 2,548 s each on 4 vCPUs (AMD EPYC).", "r²SCAN relaxation of the glass in our DFT code, 6 runs (113 atoms): 233 to 663 s each on 16 vCPUs (AMD EPYC, Intel Xeon).", "levels of the glass in our DFT code, once with HSE06 and twice with dielectric-dependent PBE0, 6 runs (113 atoms): 206 to 513 s each on 16 vCPUs (AMD EPYC, Intel Xeon).", "melt and quench of the insulator on the channel with PET-MAD, 10 runs (229 atoms): 479 to 1,027 s each on 16 vCPUs (Intel Xeon).", "r²SCAN relaxation of the stack in our DFT code, 10 runs (229 atoms): 150 to 307 s each on 16 vCPUs (AMD EPYC, Intel Xeon)."]}